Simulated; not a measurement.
{"formula": "Ti2NbMo", "space_group": "F-43m", "property": "magnetocrystalline anisotropy and orbital moments", "method": {"name": "r²SCAN with spin–orbit coupling, by second variation with a local stand-in for r²SCAN's exchange–correlation kernel in the spins' response", "program": "dft", "known_error": "We haven't tested its orbital moments against measurements."}, "notes": ["Orbital moments are means over a site's atoms, within atomic spheres, in second variation, and positive where parallel to the atom's spin.", "The finest k-mesh has 512 points, with 50 empty bands and a smearing of 0.1 eV.", "An element's sites are numbered as they come in the structure.", "The remaining notes are on the crystal's structure and ground state.", "r²SCAN can give a metal moments that are too large, or that the real one lacks, and can choose the wrong order."], "structure": {"cell": {"a": 6.462}, "sites": [["Ti", "4a", 0, 0, 0], ["Ti", "4c", 0.25, 0.25, 0.25], ["Nb", "4b", 0.5, 0.5, 0.5], ["Mo", "4d", 0.75, 0.75, 0.75]], "relaxed_in": "r²SCAN", "starting_structure": "a calculated one from the Open Quantum Materials Database"}, "values": {"anisotropy_constant_MJ_per_m3": null, "spin_magnetisation_T": 0.37, "orbital_moments_μB": {"spins along a": {"Ti1": -0.018, "Ti2": -0.024, "Nb": 0.003, "Mo": -0.004}}}, "ground_state": {"method": "r²SCAN", "program": "dft", "energy_above_hull_meV_per_atom": 33, "magnetic_order": "ferromagnetic"}, "notes_on_the_results": {"notes": ["Spin–orbit coupling is added to the collinear state by second variation. In r²SCAN the spin moments within atomic spheres are Ti1 0.78, Ti2 1.01, Nb 0.09, Mo −0.26 μB.", "The crystal and its order are cubic, so to second order in the coupling no direction is favoured. The fourth-order constant that is left isn't calculated. In a metal it is usually some hundredths of a MJ/m³, but can be much more where an atom has a large orbital moment."]}, "run_times": {"this_property": ["r²SCAN single point with force-theorem magnetic anisotropy (4 atoms, 8×8×8 k-mesh, spin-polarised): 28 s on 4 vCPUs (AMD EPYC)."]}}